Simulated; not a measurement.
{"formula": "C24H32N2O4", "space_group": "P-1", "property": "spin–orbit splittings at the band edges", "method": {"name": "r²SCAN with spin–orbit coupling", "program": "dft", "known_error": "In our tests on 11 semiconductors with no atom heavier than tellurium, r²SCAN's split-off energies were typically 5% under the measured ones (in Carrier and Wei, arXiv:cond-mat/0403409), while its gaps are usually too narrow, and its spin splittings have had only one test against measurement (Sakano et al., arXiv:1205.3005)."}, "notes": ["The bands, and so the gap, were made self-consistent with spin–orbit coupling, with no atom moved.", "The crystal has an inversion, which with time reversal keeps every level twofold, so no band's spins are split.", "Coordinates of k are in the reciprocal axes of the conventional cell."], "caution": "The crystal's structure or ground state is in some doubt; see the notes after the results.", "structure": {"cell": {"a": 6.045, "b": 9.158, "c": 9.199, "alpha": 84.19, "beta": 87.05, "gamma": 87.17}, "sites": [["C", "2i", 0.0196, 0.009, 0.0801], ["C", "2i", 0.0637, 0.2294, 0.7878], ["C", "2i", 0.1637, 0.3987, 0.3744], ["C", "2i", 0.2516, 0.3994, 0.1076], ["C", "2i", 0.2781, 0.0943, 0.3728], ["C", "2i", 0.3369, 0.9354, 0.3949], ["C", "2i", 0.332, 0.0281, 0.7665], ["C", "2i", 0.3402, 0.3539, 0.2603], ["C", "2i", 0.3959, 0.1891, 0.2818], ["C", "2i", 0.4173, 0.8718, 0.8074], ["C", "2i", 0.4514, 0.5615, 0.72], ["C", "2i", 0.4648, 0.119, 0.6754], ["H", "2i", -0.0042, 0.8759, 0.9012], ["H", "2i", 0.0079, 0.345, 0.368], ["H", "2i", 0.0914, 0.7495, 0.1511], ["H", "2i", 0.0361, 0.2505, 0.671], ["H", "2i", 0.0913, 0.3522, 0.097], ["H", "2i", 0.1866, 0.9665, 0.1046], ["H", "2i", 0.1284, 0.1276, 0.4334], ["H", "2i", 0.1306, 0.5174, 0.3576], ["H", "2i", 0.187, 0.303, 0.8176], ["H", "2i", 0.2273, 0.519, 0.0918], ["H", "2i", 0.2215, 0.3738, 0.485], ["H", "2i", 0.3224, 0.5792, 0.8043], ["H", "2i", 0.3673, 0.3658, 0.0214], ["H", "2i", 0.3843, 0.5946, 0.613], ["H", "2i", 0.42, 0.2337, 0.6479], ["H", "2i", 0.4981, 0.4442, 0.7268], ["O", "2i", 0.2172, 0.8536, 0.4781], ["O", "2i", 0.34, 0.8014, 0.9171], ["N", "2i", 0.1344, 0.0761, 0.8231]], "relaxed_in": "r²SCAN+rVV10", "starting_structure": "a measured one from the Crystallography Open Database"}, "values": {"r²SCAN_gap_without_the_coupling_eV": 1.1, "r²SCAN_gap_with_the_coupling_eV": 1.1, "valence_top_at": "zone-boundary point k = (0.5, 0.5, 0.5)", "conduction_bottom_at": "near k = (0.5, 0.42, 0)", "valence_spin_splitting_meV": 0, "valence_spin_splitting_coefficient_α_eV_Å": 0, "conduction_spin_splitting_meV": 0, "conduction_spin_splitting_coefficient_α_eV_Å": 0}, "ground_state": {"method": "r²SCAN+rVV10", "program": "dft", "energy_above_hull_meV_per_atom": 179, "magnetic_order": "none"}, "notes_on_the_results": {"notes": ["Without the coupling, neither edge is a threefold level that lies clear of the other bands, so no split-off energy is given.", "The remaining notes are on the crystal's structure and ground state.", "Its volume ends 9% smaller than in the measured structure from which it began. The calculation leaves out thermal and zero-point expansion.", "In our tests on crystals of molecules, so narrow a gap in r²SCAN+rVV10 was typically 25 to 40% narrower than HSE06's, which may itself be too narrow."]}, "run_times": {"this_property": ["r²SCAN single point, 2 runs (62 atoms): 8 s (24 k-points) and 15 s (72 k-points) on 16 vCPUs (AMD EPYC).", "r²SCAN single point with band energies, 3 runs (62 atoms, 24 k-points): from 14 s (bands at 46 k-points) to 17 s (bands at 84 k-points) on 16 vCPUs (AMD EPYC), summing to 46 s.", "r²SCAN+SOC single point with band energies (62 atoms, 24 k-points, with a search for the band edges over many further k-points): 51 s on 16 vCPUs (AMD EPYC).", "Together these used 32 vCPU-minutes."]}}